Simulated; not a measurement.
{"formula": "YSi", "space_group": "Cmcm", "property": "orbital make-up of the electronic states", "method": {"name": "r²SCAN, with Löwdin's projections of the states", "program": "our DFT code", "known_error": "In our tests on 61 crystals, our DFT code and VASP agreed within 0.05 eV on a centre and 1 point on a share nine times in ten, but another choice of orbitals often changes a share by 10 to 60% of itself, and typically moves a centre by 0.1 eV, or by 0.3 for an early metal's d and 0.7 for a metal's p."}, "notes": ["Our DFT code projects the states on free atoms' orbitals, made orthogonal by Löwdin's method, and our own script averages over energy, so counts and shares are approximate.", "A shell's centre is the mean energy of the middle 80% of its filled states, over all its element's atoms, and its marks are the means around their 10% and 90% points. Its count includes its share of the bonds, so a formally empty shell has one too.", "Energies are from the Fermi level, and states are counted down to −17 eV. A shell may have gaps between its marks, so its centre is a mean and needn't be a level. Weight in a distant band can pull a mark far out, and the centre too.", "Densities of states are of both spins, and are converged to about 5%, except beside narrow peaks and in dips. Those at the Fermi level are averaged over about 0.1 eV, so beside a steep edge they take in its tail.", "The rest of the states lies in shells that aren't named, such as most elements' outer s, or in no orbital, as between the atoms. Most metals' empty p shells aren't projected on, so their neighbours' counts and shares take in part of that weight.", "The d shell of Y is wide enough to take in part of the neighbours' states, so its weight in the filled states and at the Fermi level can be too high."], "structure": {"cell": {"a": 4.287, "b": 10.561, "c": 3.84}, "sites": [["Y", "4c", 0, 0.1404, 0.25], ["Si", "4c", 0, 0.4244, 0.25]], "relaxed_in": "r²SCAN", "starting_structure": "a calculated one from the Materials Project"}, "values": {"filled_shells": {"Y 4d": {"electrons_per_atom": 2.2, "centre_eV": -2.12, "lower_mark_eV": -6.8, "upper_mark_eV": -0.3}, "Si 3p": {"electrons_per_atom": 3.0, "centre_eV": -3.04, "lower_mark_eV": -6.4, "upper_mark_eV": -1.3}}, "states_at_the_fermi_level_per_eV_per_atom": 0.48, "mean_states_per_eV_per_atom_in_ranges_from_the_fermi_level": {"−1.5 to 0 eV": 0.44, "−0.3 to 0 eV": 0.5, "0 to 0.3 eV": 0.48, "0 to 1.5 eV": 0.45}, "shares_at_the_fermi_level_percent": {"Y 4d": 76, "Si 3p": 16, "the rest": 8}, "states_at_the_fermi_level_per_eV_per_atom_of_its_element": {"Y 4d": 0.73, "Si 3p": 0.15}}, "ground_state": {"method": "r²SCAN", "program": "our DFT code", "energy_above_hull_meV_per_atom": 0, "magnetic_order": "none"}, "notes_on_the_results": {"notes": ["Within 1.5 eV of the Fermi level the density of states, per eV and atom and averaged over about 0.1 eV, is highest (0.60) at −0.50 eV. It stays above half of that from −1.18 to +1.13 eV. Within 1.5 eV of the Fermi level it is lowest (0.22) at −1.40 eV."]}, "run_times": {"this_property": ["Our DFT code, r²SCAN single point with density of states (4 atoms, 9×9×9 k-mesh, 17×17×17 k-mesh for the density of states): 12 s on 16 vCPUs (AMD EPYC)."]}}